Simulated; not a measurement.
{"material": "P4₂/mnm CoGa₃(100) on Fm-3m PaAs(100)", "family": "joints between two conductors", "design": {"substrate": "PaAs", "film": "CoGa3", "fit": 1}, "method": "One abrupt interface between two stoichiometric slabs in vacuum, at 0 K, with the film strained to the substrate. Indices are on the axes of each space group's standard setting. Each crystal was relaxed beforehand in r²SCAN+rVV10 in VASP. The learned potential PET-MAD ranked its faces and endings, and with D3 chose the arrangement, and but for magnetic metals and some other magnets set the film's thinning and inner displacements and each slab's far face, which DFT holds as they are. r²SCAN+rVV10 in our DFT code (PAW, 480 eV, dipole correction) relaxed up to 6 Å on each side of the interface, and the same atoms of each slab alone, for up to three pairs of endings. The values are those of the pair with the highest work of separation less the cost of its two cuts, which is the potential's less what the bare slabs gain in DFT.", "check_against_measurements": {"summary": "The works were compared with published values for 30 pairs. The 6 pairs of solid elements, whose values rest on estimated surface energies, were 0.27 J/m² off (root mean square), but the 24 of a metal on a carbide, nitride or boride, mostly measured as liquid drops and then raised by 28% (the median by which the solid metals' calculated surface energies exceed their liquids' measured surface tensions), were 1.3 J/m² too high on average, and their differences hardly beat predicting none (1.15 against 1.26 J/m²). The work functions of 41 faces, nearly all of elements, were 0.31 eV off, and 0.11 eV too low on average. Works between other compounds, and the distance, are unchecked. About a fifth of the library was added after this comparison: most of its magnets, ordered alloys and semimetals, every crystal of over 24 atoms, and those with Pr, Nd or a noble gas.", "properties": {"work of separation": {"bar": "missed, with an error in a change of 1.18 J/m², against a bar of 0.45 and 1.44 for predicting no change", "least_change_taken_as_resolved": "1.45 J/m²"}, "contact potential": {"bar": "missed, with an error in a change of 0.41 eV, against a bar of 0.30 and 0.82 for predicting no change", "least_change_taken_as_resolved": "0.45 eV"}}}, "warnings": ["Nothing tests how far the two crystals would react in time, or whether this interface could be grown. Other faces, endings or oxygen contents can give very different values."], "caution": "Some of these results are doubtful; see the notes after them.", "substrate": {"formula": "PaAs", "space_group": "Fm-3m", "lattice_lengths_A": [5.767, 5.767, 5.767], "face": "(100)", "cells_in_the_ending": 1, "outer_planes_before_relaxing": "PaAs, PaAs at 2.9 Å", "on_the_relaxed_bare_face": "each element's outermost atom lies at a depth of 0.0 Å for As and 0.4 Å for Pa", "bare_work_function_eV": 3.32}, "film": {"formula": "CoGa3", "space_group": "P4_2/mnm", "lattice_lengths_A": [6.161, 6.161, 6.355], "face": "(100)", "cells_in_the_ending": 1, "outer_planes_before_relaxing": "Ga, CoGa₂ at 0.9 Å, CoGa₂ at 2.1 Å (the cut goes through a plane of Ga₂, and leaves it partly filled, with Ga)", "on_the_relaxed_bare_face": "each element's outermost atom lies at a depth of 0.0 Å for Ga and 1.0 Å for Co", "note": "The lattice lengths are the unstrained crystal's, and the bare levels the strained film's.", "bare_work_function_eV": 4.32}, "fit": "2 cells of CoGa₃(100) on 5 of PaAs(100), with [01-1] along [01-3], in 83.2 Å² and 104 atoms; the film is strained by +4.7% and +1.5% in the plane and −1.9% along its normal", "values": {"work_of_separation_J_per_m2": 1.91, "shortest_distance_across_A": 2.35, "contact_potential_eV": 1.01}, "standard_errors": {"work_of_separation_J_per_m2": 0.05, "contact_potential_eV": 0.16, "shortest_distance_across_A": 0.09}, "definitions": {"work_of_separation_J_per_m2": "The energy to part the interface into two relaxed slabs, with the film still strained.", "shortest_distance_across_A": "The shortest distance between an atom of the substrate and one of the film.", "contact_potential_eV": "The film's work function less the substrate's, on the bare faces that join.", "standard_errors": "Rough allowances for tied endings, a field in a slab, charge in r²SCAN's bands or a semimetal's gap on the k-mesh. They aren't statistical, and leave out the method's own error."}, "search": ["the learned potential PET-MAD, with D3's dispersion, relaxed 48 placings of 3 pairs of endings, and has a work of separation of 2.04 J/m² for this one", "PaAs ends, before relaxing and in one cell of its face, in PaAs, PaAs at 2.9 Å", "CoGa₃ ends, before relaxing and in one cell of its face, in Ga, CoGa₂ at 0.9 Å, CoGa₂ at 2.1 Å (the cut goes through a plane of Ga₂, and leaves it partly filled, with Ga)"], "other_endings": ["in the same DFT with CoGa₃ ending in CoGa₂, CoGa₂ at 1.2 Å, Ga₂ at 2.1 Å, which ranks 0.01 J/m² behind: contact potential +0.93 eV and work of separation 1.85 J/m², with a bare work function of 4.24 eV for CoGa₃ and Co–Pa nearest across (its joined cell's furthest atom, of Ga, moved 0.65 Å)", "in the same DFT with CoGa₃ ending in Ga₂, CoGa₂ at 0.9 Å, CoGa₂ at 2.1 Å, which ranks 0.04 J/m² behind: contact potential +1.33 eV and work of separation 1.80 J/m², with a bare work function of 4.65 eV for CoGa₃ and Co–As nearest across (its joined cell's furthest atom, of Ga, moved 0.67 Å)", "another pair of endings ties with the first, in this ranking or in the potential's alone, so its values could have come first"], "bonding": "shortest distance across 2.35 Å (Co–As, the film's atom first); contacts within 1.17 times their covalent radii and 0.7 Å of both atoms' shortest: Co–As 1.2 per nm² at 2.35 Å, Co–Pa 1.2 per nm² at 2.55 Å, Ga–As 3.6 per nm² at 2.76–2.80 Å, Ga–Pa 14.4 per nm² at 2.82–3.27 Å", "structure": {"cell_A": [[4.078, 8.156, 0.0], [-8.156, 4.078, 0.0], [0.0, 0.0, 35.84]], "symbols": "Pa As Pa As Pa As Pa As Pa As Pa As Pa As Pa As Pa As Pa As Pa As Pa As Pa As Pa As Pa As Pa As Pa As Pa As Pa As Pa As Ga Ga Ga Co Co Ga Ga Ga Ga Ga Ga Co Co Ga Ga Ga Ga Ga Ga Co Co Ga Ga Ga Ga Ga Ga Co Co Ga Ga Ga Ga Ga Ga Co Co Ga Ga Ga Ga Ga Ga Co Co Ga Ga Ga Ga Ga Ga Co Co Ga Ga Ga Ga Ga Ga Co Co Ga Ga Ga", "substrate_atoms": 40, "positions_from_the_learned_potential_A": [[-2.03, 6.09, 7.2], [-4.07, 4.05, 6.83], [-4.07, 4.08, 9.83], [-2.03, 6.12, 9.94], [-2.02, 6.13, 12.77], [-4.07, 4.1, 12.75], [-4.08, 4.1, 15.63], [-2.08, 6.22, 15.66], [-2.03, 10.17, 7.2], [-4.07, 8.13, 6.83], [-4.07, 8.16, 9.83], [-2.03, 10.2, 9.94], [-2.02, 10.21, 12.77], [-4.07, 8.17, 12.76], [-4.07, 8.22, 15.68], [-1.96, 10.15, 15.66], [-6.11, 6.09, 7.2], [-4.07, 12.2, 6.83], [-8.15, 4.08, 9.83], [-6.11, 6.12, 9.94], [-6.11, 6.15, 12.74], [-0.01, 0.02, 12.63], [-8.02, 4.03, 15.42], [-6.09, 6.17, 15.55], [2.05, 6.09, 7.2], [0.0, 4.05, 6.83], [0.01, 4.08, 9.83], [2.05, 6.12, 9.94], [2.03, 6.12, 12.76], [-0.0, 4.1, 12.78], [-0.06, 4.13, 15.73], [2.07, 6.16, 15.62], [-2.03, 2.02, 7.2], [0.0, 8.13, 6.83], [0.01, 8.16, 9.83], [-2.03, 2.04, 9.94], [-2.03, 2.07, 12.75], [0.01, 8.17, 12.77], [0.04, 8.17, 15.68], [-2.06, 2.01, 15.61], [-1.81, 7.78, 29.01], [-1.12, 10.45, 28.24], [-1.88, 3.39, 28.24], [-1.1, 5.69, 28.11], [-3.18, 1.74, 27.03], [2.91, 8.43, 27.25], [0.17, 7.52, 27.26], [-3.87, 3.81, 26.17], [-2.86, 10.98, 26.07], [-0.56, 9.33, 25.24], [-1.67, 2.16, 25.24], [1.56, 7.93, 25.24], [-2.51, 9.95, 24.03], [3.5, 7.3, 24.02], [0.34, 6.28, 24.04], [-1.82, 7.86, 23.13], [1.24, 8.88, 23.14], [-1.04, 10.49, 22.22], [-2.03, 3.39, 22.19], [-1.16, 5.81, 22.24], [-3.23, 1.66, 21.05], [3.11, 8.49, 20.98], [0.09, 7.5, 21.04], [-4.24, 3.5, 19.63], [-2.81, 10.81, 20.11], [-0.39, 9.12, 18.74], [-1.81, 2.45, 19.45], [1.63, 7.9, 19.24], [-2.42, 10.12, 17.94], [3.47, 6.94, 18.04], [0.47, 6.24, 17.97], [-0.41, 1.55, 17.71], [0.23, 1.66, 29.01], [0.91, 4.33, 28.24], [-3.92, 9.51, 28.24], [-7.21, 3.65, 28.11], [-5.22, 7.86, 27.03], [-3.2, 6.39, 27.25], [-5.95, 5.48, 27.26], [2.24, 5.85, 26.17], [-0.83, 4.86, 26.07], [1.48, 3.21, 25.24], [-3.71, 8.28, 25.24], [-4.56, 5.89, 25.24], [-0.47, 3.83, 24.03], [-2.62, 5.26, 24.02], [-5.77, 4.24, 24.04], [0.22, 1.74, 23.13], [-4.88, 6.84, 23.14], [1.01, 4.38, 22.24], [-3.96, 9.45, 22.19], [-7.23, 3.69, 22.22], [-5.15, 7.78, 21.03], [-3.1, 6.38, 20.94], [-5.75, 5.21, 21.12], [2.29, 5.78, 20.14], [-0.81, 5.02, 20.16], [0.98, 2.81, 19.92], [-3.64, 8.21, 18.88], [-4.55, 5.87, 19.11], [-0.29, 3.95, 18.2], [-2.52, 5.03, 18.05], [-6.17, 4.47, 17.96], [-5.99, 7.61, 17.84]], "relaxed_positions_A": [[-2.03, 6.09, 7.2], [-4.07, 4.05, 6.83], [-4.07, 4.08, 9.83], [-2.03, 6.12, 9.94], [-2.01, 6.13, 12.76], [-4.04, 4.09, 12.78], [-4.07, 4.15, 15.69], [-2.02, 6.23, 15.64], [-2.03, 10.17, 7.2], [-4.07, 8.13, 6.83], [-4.07, 8.16, 9.83], [-2.03, 10.2, 9.94], [-2.01, 10.21, 12.77], [-4.04, 8.18, 12.83], [-4.02, 8.23, 15.84], [-1.89, 10.15, 15.65], [-6.11, 6.09, 7.2], [-4.07, 12.2, 6.83], [-8.15, 4.08, 9.83], [-6.11, 6.12, 9.94], [-6.08, 6.14, 12.72], [0.02, 0.01, 12.66], [-7.97, 4.04, 15.48], [-6.06, 6.22, 15.53], [2.05, 6.09, 7.2], [0.0, 4.05, 6.83], [0.01, 4.08, 9.83], [2.05, 6.12, 9.94], [2.06, 6.13, 12.75], [0.03, 4.09, 12.8], [-0.02, 4.13, 15.79], [2.12, 6.14, 15.6], [-2.03, 2.02, 7.2], [0.0, 8.13, 6.83], [0.01, 8.16, 9.83], [-2.03, 2.04, 9.94], [-2.01, 2.05, 12.74], [0.02, 8.17, 12.82], [0.11, 8.16, 15.78], [-2.02, 2.03, 15.6], [-1.85, 7.77, 29.09], [-1.17, 10.44, 28.31], [-1.93, 3.38, 28.31], [-1.14, 5.68, 28.19], [-3.22, 1.73, 27.1], [2.87, 8.42, 27.32], [0.12, 7.51, 27.33], [-3.92, 3.81, 26.24], [-2.91, 10.97, 26.15], [-0.6, 9.32, 25.32], [-1.72, 2.15, 25.32], [1.51, 7.92, 25.31], [-2.56, 9.94, 24.11], [3.45, 7.29, 24.1], [0.3, 6.27, 24.12], [-1.87, 7.85, 23.21], [1.19, 8.87, 23.21], [-1.07, 10.49, 22.29], [-2.02, 3.36, 22.24], [-1.21, 5.81, 22.31], [-3.26, 1.63, 21.11], [3.04, 8.45, 21.04], [0.04, 7.48, 21.09], [-4.13, 3.58, 19.89], [-2.76, 10.75, 20.11], [-0.48, 9.15, 18.83], [-1.87, 2.34, 19.41], [1.55, 7.87, 19.27], [-2.56, 9.98, 17.9], [3.4, 6.95, 18.05], [0.39, 6.18, 18.05], [-0.28, 1.58, 17.74], [0.19, 1.65, 29.09], [0.87, 4.32, 28.31], [-3.97, 9.5, 28.31], [-7.26, 3.64, 28.19], [-5.26, 7.85, 27.1], [-3.25, 6.38, 27.32], [-6.0, 5.47, 27.33], [2.2, 5.84, 26.24], [-0.87, 4.85, 26.15], [1.44, 3.2, 25.32], [-3.76, 8.27, 25.32], [-4.61, 5.88, 25.31], [-0.52, 3.82, 24.11], [-2.66, 5.25, 24.1], [-5.82, 4.23, 24.12], [0.17, 1.73, 23.21], [-4.92, 6.83, 23.21], [1.0, 4.42, 22.34], [-4.0, 9.46, 22.23], [-7.29, 3.67, 22.25], [-5.2, 7.77, 21.1], [-3.15, 6.37, 21.01], [-5.82, 5.21, 21.13], [2.24, 5.75, 20.16], [-0.87, 5.03, 20.22], [0.88, 2.87, 20.1], [-3.7, 8.17, 19.0], [-4.52, 5.81, 19.12], [-0.31, 3.89, 18.32], [-2.49, 4.96, 18.08], [-6.11, 4.34, 17.98], [-6.03, 7.54, 17.96]], "largest_force_eV_per_A": 0.075}, "notes_on_the_results": {"warnings": ["The joined cell has rearranged, moving an atom of Ga in CoGa₃ by 2.8 Å, and another search could end elsewhere.", "Alone, the slab of CoGa₃ has rearranged, moving an atom of Ga by 2.8 Å. Its bare levels are that slab's, and the work is measured against it."]}, "run_times": ["structure search with the learned potential PET-MAD and D3 (104 atoms): 379 s on 16 vCPUs (AMD EPYC).", "r²SCAN+rVV10 relaxation of a slab in our DFT code, 4 runs (40 to 104 atoms): 268 to 3,140 s each on 16 vCPUs (Intel Xeon).", "r²SCAN+rVV10 single point of a slab in our DFT code, 4 runs (40 to 104 atoms): 207 to 3,603 s each on 16 vCPUs (AMD EPYC, Intel Xeon).", "r²SCAN+rVV10 relaxation of a slab in our DFT code, 3 runs (64 atoms): 70 to 116 s each on 16 vCPUs (Intel Xeon).", "r²SCAN+rVV10 single point of a slab in our DFT code, 3 runs (64 atoms): 76 to 194 s each on 16 vCPUs (Intel Xeon)."]}